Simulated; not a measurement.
{"step": "MoBr2* + H* → MoBr* + HBr*", "face": "hexagonal MoSi₂(10-11)", "about": "Part of a network of reactions for the thermal atomic layer deposition of MoSi2 on itself. The slab was cut from the crystal at rev-vdW-DF2's lattice (a = 4.612, c = 6.600 Å), and is 6.8 Å thick, with its lowest 45% of atoms held and Si outermost. In rev-vdW-DF2 it had the lowest surface energy, by only 0.7%, of 24 endings of 6 low-index faces that aren't polar, each in its smallest cell, at chemical potentials midway between those of the film's equilibria with its two neighbouring solids. In rev-vdW-DF2's tests of this slab with Cl, CO and an adatom, a finer k-mesh than the energies' moved an energy of adsorption by up to 0.02 eV (1.5%), a wider cell (where the site was the same) by 0.02 eV (1.3%), and more held layers by 0.03 eV (2.0%), where the percentages are of those energies' mean size. The solid MoSi2 of a cycle's reactions is the usual form, against which this one's static energy is +0.028 eV an atom in rev-vdW-DF2. The film is taken to be this form of the crystal, though it may grow in another, or be amorphous.", "method": "Plane-wave PAW DFT in our DFT code. rev-vdW-DF2 made the structures and vibrations, from starts that learned potentials proposed, and r²SCAN+rVV10, optB88-vdW and RPBE are single points on those structures. optB88-vdW is close kin to rev-vdW-DF2, so their agreement shows little, and RPBE has no dispersion, so it binds large fragments too weakly. A star marks what is adsorbed. Each fragment is alone in its cell on a clean face, where a film that grows is crowded and rough. Energies are electronic, with no zero-point energy unless they say so. The slab is Mo18Si42, with its lowest 27 atoms held, in a cell of 1.07 nm² by 22.5 Å, with a dipole correction. Its k-mesh is 2×2 shifted for structures and 3×3 for energies, which are extrapolated from a Gaussian smearing of 0.2 eV. Each energy had a search for lower electronic states. rev-vdW-DF2's also tested for a magnet, and the other methods have spin only where it found one. Wavenumbers are with the slab held still, so by the reduced mass the stretch of a bond to one of its atoms is too low, by up to about half where that atom is much the lighter. Reactants and products are each at their lowest found, and apart, from runs that aren't among those timed here. Atoms count as bonded within 1.22 times the sum of their covalent radii plus 0.1 Å, and hollows of different stacking aren't told apart.", "search": "The learned potential PET-MAD began 18 scans and 40 guesses with the bonds half made, and refined the lowest, which it also tried at 24 other places. Another learned potential climbed from 32 copies of the lowest tops. DFT tried 2 of the lowest paths, and a lower one may exist. Moves between sites and conformers are taken to be faster than the step. One calculator jumped between all these structures, which is the likely cause of any warning on its trajectory's energy.", "known_errors": ["Against 15 barriers of small molecules on Ru, Rh, Ir and NiAl, derived from measurements (three are those of functionals that match molecular beams, one of them RPBE), the mean absolute error was 0.41 eV (46% of the mean size) in rev-vdW-DF2, 0.50 (55%) in r²SCAN+rVV10, 0.35 (39%) in optB88-vdW and 0.16 (18%) in RPBE. On average rev-vdW-DF2 put the 7 from the gas 0.56 eV (77%) too low, the 5 splittings on the surface 0.29 eV (31%) too low and the 3 recombinations 0.28 eV (22%) too high. In rev-vdW-DF2, 29 differences between them of over 0.2 eV (0.87 on average) were 58% off, and 86% had the right sign. So rev-vdW-DF2 missed our pass mark (0.2 eV and 25%, with differences under 50% off and 85% right in sign). RPBE met it. Trends between faces are barely tested. No measured case had a halogen, a precursor or a large ligand, or was on Mo or a silicide.", "In all 26 whole reactions that were checked against tabulated enthalpies (of metal halides, carbonyls and RuO₄), all four methods put the way from the gaseous precursor to the film too far uphill, by a mean 1.6 to 1.9 eV a molecule (47% to 57% of the mean size). Their spread doesn't show this error, and how it's shared among the steps is unknown.", "A random 162 steps were searched again on PET-MAD alone, about three times as hard and from another seed. In rev-vdW-DF2 its top was over 0.1 eV lower (about 14% of a typical barrier) in 24, and that much higher in 11. Only 10 of the lower ones were converged saddles that lead to the products, and those were at most 0.5 eV lower.", "As a test of the program alone, VASP made r²SCAN+rVV10 single points on the same structures for 1099 steps of smaller fragments without spin. Its barriers differed from our DFT code's by a mean 0.004 eV (0.6% of their mean size), and by at most 0.03."], "outcome": "The top is a saddle that was converged on DFT's forces, with a negative curvature along its mode. DFT relaxations from its two sides gave the structures before and after it. Those could stop at 0.05 eV/Å, so either may be a shelf and no true minimum.", "top_above_the_reactants_eV": {"rev-vdW-DF2": 1.29, "r²SCAN+rVV10": 1.51, "optB88-vdW": 1.27, "RPBE": 1.1, "range": "0.41 eV, 32% of their mean size (0.24 eV without RPBE)"}, "reaction_energy_eV": {"rev-vdW-DF2": 1.26, "r²SCAN+rVV10": 1.49, "optB88-vdW": 1.24, "RPBE": 0.98, "range": "0.51 eV, 41% of their mean size (0.25 eV without RPBE)", "signs": "agree"}, "rates": {"about": "By transition-state theory, at kT/h over the highest in free energy of the top and the two sides, with no tunnelling, diffusion or count of equivalent paths. Where two fragments meet, a constant is per site, and is to be multiplied by both coverages. The adsorbate's atoms vibrate harmonically on a rigid slab, with imaginary modes and those under 50 cm⁻¹ raised to that, which understates the entropy of what is loosely bound.", "°C": [200, 300, 400], "forward": {"rev-vdW-DF2_zero_point_change_to_the_top_eV": -0.03, "rev-vdW-DF2_prefactor_over_the_top_at_300_°C_per_s": "1.3e+13", "log10_rate_constant_per_s": {"rev-vdW-DF2": [-0.3, 2.1, 3.8], "r²SCAN+rVV10": [-2.6, 0.2, 2.1], "optB88-vdW": [-0.1, 2.3, 3.9], "RPBE": [1.7, 3.7, 5.2], "range": [4.3, 3.5, 3.1], "range_without_RPBE": [2.5, 2.1, 1.8]}}, "backward": {"rev-vdW-DF2_zero_point_change_to_the_top_eV": -0.01, "rev-vdW-DF2_prefactor_over_the_top_at_300_°C_per_s": "9.4e+11", "log10_rate_constant_per_s": {"rev-vdW-DF2": [11.8, 11.9, 11.9], "r²SCAN+rVV10": [11.9, 11.9, 11.9], "optB88-vdW": [11.8, 11.9, 11.9], "RPBE": [10.8, 11.0, 11.1], "range": [1.1, 0.9, 0.8], "range_without_RPBE": [0.1, 0.0, 0.0]}}}, "in_rev-vdW-DF2": {"apart": {"MoBr2*": "Mo to 2 Mo and 3 Si; Br to 1 Si", "H*": "H to 1 Mo and 1 Si", "MoBr*": "Mo to 2 Mo and 3 Si", "HBr*": "no bond to the slab"}, "along_the_path": {"before": {"eV_against_the_top_on_the_structures_mesh": -1.07, "parting_Mo1–Br3_Å": 2.88, "forming_Br3–H4_Å": 3.62, "bonded": "Mo to 2 Mo and 3 Si; Br to 1 Si; H to 1 Si"}, "top": {"eV_against_the_top_on_the_structures_mesh": 0.0, "parting_Mo1–Br3_Å": 3.79, "forming_Br3–H4_Å": 1.49, "bonded": "Mo to 2 Mo and 3 Si"}, "after": {"eV_against_the_top_on_the_structures_mesh": -0.02, "parting_Mo1–Br3_Å": 4.42, "forming_Br3–H4_Å": 1.47, "bonded": "Mo to 2 Mo and 3 Si"}}, "at_the_top": {"bonds_to_the_slab_Å": {"Mo1–Si(s)": [2.32, 2.42, 2.44], "Mo1–Mo(s)": [2.64, 3.45]}, "own_bonds_Å": {"Mo1–Br2": 2.42, "Br3–H4": 1.49}, "bader_charge_e": -0.15, "bader_charges_e": {"Mo1": 0.4, "Br2": -0.45, "Br3": -0.21, "H4": 0.11}, "work_function_eV": {"clean": 5.07, "with_it": 5.35}, "d_band_centre_of_the_bonded_atoms_when_clean_eV": -0.2, "largest_move_of_a_slab_atom_Å": 0.45, "wavenumbers_cm-1": "19i 27 37 48 56 141 163 220 285 310 400 1875", "structure_Å": "Mo1 0.00 0.00 0.83; Br2 1.01 -0.07 3.03; Br3 -1.53 2.95 2.66; H4 -2.02 3.07 1.26; Mo(s) -1.20 -0.88 -2.28; Mo(s) 1.67 -0.42 -1.16; Si(s) -0.22 1.39 -1.16; Si(s) -2.29 0.06 0.06; Si(s) -0.54 -2.12 0.07"}}, "run_times": ["a search for a fragment's poses with the learned potential PET-MAD (63 atoms): 433 s on 16 vCPUs (Intel Xeon).", "a search for a step's saddles with the learned potential PET-MAD (64 atoms): 1,996 s on 16 vCPUs (Intel Xeon).", "rev-vdW-DF2 search for a saddle and its ends in our DFT code, with the learned potential PET-MAD choosing the steps, 2 runs (64 atoms): 111 to 1,039 s each on 16 vCPUs (AMD EPYC, Intel Xeon).", "rev-vdW-DF2 relaxation of a slab in our DFT code (60 atoms): 35 s on 16 vCPUs (Intel Xeon).", "rev-vdW-DF2 single point on a slab in our DFT code, with a search for lower electronic states, 3 runs (60 to 64 atoms): 17 to 202 s each on 16 vCPUs (AMD EPYC).", "r²SCAN+rVV10 single point on a slab in our DFT code, with a search for lower electronic states, 2 runs (60 to 64 atoms): 61 to 67 s each on 16 vCPUs (AMD EPYC).", "optB88-vdW single point on a slab in our DFT code, with a search for lower electronic states, 2 runs (60 to 64 atoms): 52 to 101 s each on 16 vCPUs (Intel Xeon).", "RPBE single point on a slab in our DFT code, with a search for lower electronic states, 2 runs (60 to 64 atoms): 26 to 34 s each on 16 vCPUs (AMD EPYC, Intel Xeon).", "searches for saddles and their ends with a learned potential, and not DFT (64 atoms): 17 s on one shared H100.", "rev-vdW-DF2 force constants of an adsorbate by finite differences in our DFT code (64 atoms): 182 s on 16 vCPUs (AMD EPYC)."]}